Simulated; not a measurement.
{"formula": "Mg30NiCoO32", "space_group": "P4/mmm", "property": "dielectric response", "method": {"name": "r²SCAN+U (U = 2.4 eV on Ni and 2.3 eV on Co) finite displacements for the vibrations and the Born charges, by forces and Berry phases, and HSE06 perturbation theory for the electronic permittivity, at 0 K, in its magnetic order and averaged over that order's domains", "program": "dft", "known_error": "In our tests of this method on magnetic insulators in which HSE06 gave a value, most of them with a U, the electronic permittivity was typically 5% from the measured one (12 crystals, whose mean errors reached 10%), and the static one typically 7% (15, many measured at room temperature, whose mean errors reached 21%)."}, "notes": ["But for a few atoms, the crystal's cell is nearly 32 copies of a smaller one. The smaller cell's bands and phonon branches are folded into this one's zone, so a gap may be direct, or a state or mode lie at Γ, only by that folding.", "The indices and the reflectance, at normal incidence, hold well below the gap and above the vibrations, and the polarisability is by Clausius and Mossotti's relation. A single permittivity is a mean over directions, and the single index and the reflectance follow from the mean electronic permittivity. The principal indices are listed lowest first, and the birefringence is their spread.", "Tensors have x along a and y in the plane of a and b, and a Born tensor is that of the atom at its site's listed position, with a row for each direction of the field. An element's sites are numbered in the structure's order.", "The listed frequencies are harmonic, at Γ and transverse, with each degenerate set given once. Stability away from Γ wasn't calculated.", "The remaining notes are on the crystal's structure and ground state.", "In our tests on oxides, the gap in r²SCAN with a U missed measured ones by 0.5 eV on average, and was about as often too wide as too narrow.", "r²SCAN+U can choose the wrong magnetic order, or give one to a crystal that really has none."], "caution": "Some of these results are doubtful; see the notes after them.", "values": {"static_permittivity": 9.83, "electronic_permittivity": 3.07, "ionic_permittivity": 6.76, "refractive_index": 1.75, "principal_refractive_indices": [1.752, 1.753, 1.753], "birefringence": 0.001, "reflectance_below_the_gap": 0.075, "electronic_polarisability_Å3_per_formula_unit": 58.0, "static_permittivity_tensor": [[9.83, 0, 0], [0, 9.83, 0], [0, 0, 9.83]], "electronic_permittivity_tensor": [[3.07, 0, 0], [0, 3.07, 0], [0, 0, 3.07]], "born_charges_e": [{"site": "Mg1", "mean": 2.05, "tensor": [[1.98, 0, 0], [0, 1.98, 0], [0, 0, 2.19]]}, {"site": "Mg2", "mean": 2.04, "tensor": [[1.98, 0, 0], [0, 1.98, 0], [0, 0, 2.16]]}, {"site": "Mg3", "mean": 2.1, "tensor": [[2.15, 0, 0], [0, 2.18, 0], [0, 0, 1.97]]}, {"site": "Mg4", "mean": 1.98, "tensor": [[1.98, 0, 0], [0, 1.98, 0], [0, 0, 1.99]]}, {"site": "Mg5", "mean": 1.99, "tensor": [[1.98, 0, 0], [0, 1.98, 0], [0, 0, 2.01]]}, {"site": "Mg6", "mean": 1.98, "tensor": [[2.0, 0.17, 0], [0.17, 2.0, 0], [0, 0, 1.94]]}, {"site": "Mg7", "mean": 1.99, "tensor": [[1.99, 0, -0.09], [0, 1.98, 0], [-0.09, 0, 1.99]]}, {"site": "Mg8", "mean": 1.98, "tensor": [[1.99, 0, 0.09], [0, 1.98, 0], [0.09, 0, 1.99]]}, {"site": "Ni", "mean": 1.8}, {"site": "Co", "mean": 1.95, "tensor": [[1.95, 0, 0], [0, 1.95, 0], [0, 0, 1.94]]}, {"site": "O1", "mean": -1.97, "tensor": [[-1.83, 0, 0], [0, -1.83, 0], [0, 0, -2.23]]}, {"site": "O2", "mean": -1.99, "tensor": [[-1.86, 0, 0], [0, -1.86, 0], [0, 0, -2.25]]}, {"site": "O3", "mean": -2.01, "tensor": [[-2.03, 0, 0], [0, -2.02, 0], [0, 0, -1.98]]}, {"site": "O4", "mean": -2.0, "tensor": [[-1.98, 0, 0], [0, -1.98, 0], [0, 0, -2.04]]}, {"site": "O5", "mean": -1.98, "tensor": [[-2.23, 0, 0], [0, -1.88, 0], [0, 0, -1.82]]}, {"site": "O6", "mean": -2.0, "tensor": [[-1.98, 0, 0], [0, -1.98, 0], [0, 0, -2.04]]}, {"site": "O7", "mean": -2.0, "tensor": [[-2.25, 0, 0], [0, -1.91, 0], [0, 0, -1.84]]}, {"site": "O8", "mean": -1.97, "tensor": [[-1.97, -0.03, 0], [-0.03, -1.97, 0], [0, 0, -1.97]]}], "infrared_active_frequencies_cm-1": [183, 190, 195, 219, 244, 247, 252, 270, 275, 285, 285, 288, 292, 307, 327, 327, 334, 343, 344, 357, 370, 375, 375, 377, 398, 399, 405, 407, 411, 420, 421, 424, 426, 426, 444, 449, 450, 452, 461, 462, 497, 499, 501, 530, 532, 554, 554, 579, 583, 589, 618, 620], "permittivity_that_each_adds": [0.0, 0.0, 0.0, 0.01, 0.01, 0.0, 0.0, 0.0, 0.0, 0.0, 0.0, 0.0, 0.0, 0.0, 0.01, 0.0, 0.0, 0.01, 0.01, 0.02, 0.0, 0.01, 0.02, 0.03, 3.84, 2.15, 0.0, 0.52, 0.02, 0.02, 0.0, 0.01, 0.01, 0.0, 0.0, 0.0, 0.0, 0.0, 0.0, 0.01, 0.0, 0.0, 0.0, 0.0, 0.01, 0.0, 0.0, 0.0, 0.0, 0.0, 0.0, 0.0], "other_optical_frequencies_cm-1": [214, 218, 218, 219, 222, 265, 266, 266, 268, 268, 268, 275, 278, 279, 292, 316, 320, 321, 325, 325, 325, 326, 326, 326, 329, 338, 340, 348, 363, 364, 364, 365, 365, 365, 372, 373, 374, 375, 375, 377, 378, 379, 380, 380, 380, 413, 415, 415, 415, 416, 421, 421, 422, 422, 423, 423, 445, 448, 450, 451, 453, 457, 458, 460, 462, 462, 463, 463, 502, 502, 504, 504, 505, 551, 575, 576, 586, 592, 593, 595, 598, 598, 602, 630, 631, 631], "highest_polar_longitudinal_frequency_cm-1": 714}, "structure": {"cell": {"a": 8.411, "c": 8.411}, "sites": [["Mg", "1a", 0, 0, 0], ["Mg", "1c", 0.5, 0.5, 0], ["Mg", "2e", 0, 0.5, 0.5], ["Mg", "2f", 0, 0.5, 0], ["Mg", "4j", 0.25, 0.25, 0], ["Mg", "4k", 0.2495, 0.2495, 0.5], ["Mg", "8s", 0.2495, 0, 0.2506], ["Mg", "8t", 0.25, 0.5, 0.2502], ["Ni", "1b", 0, 0, 0.5], ["Co", "1d", 0.5, 0.5, 0.5], ["O", "2g", 0, 0, 0.2488], ["O", "2h", 0.5, 0.5, 0.2471], ["O", "4i", 0, 0.5, 0.25], ["O", "4l", 0.2498, 0, 0], ["O", "4m", 0.251, 0, 0.5], ["O", "4n", 0.2498, 0.5, 0], ["O", "4o", 0.2469, 0.5, 0.5], ["O", "8r", 0.25, 0.25, 0.2504]], "relaxed_in": "r²SCAN+U (U = 2.4 eV on Ni and 2.3 eV on Co)", "starting_structure": "a calculated one from the Materials Project"}, "ground_state": {"method": "r²SCAN+U", "program": "dft", "energy_above_hull_meV_per_atom": 1, "magnetic_order": "ferrimagnetic", "kind_of_order_is_decided_in_this_method": false}, "notes_on_the_results": {"notes": ["Those differ slightly, which adds to the error of any difference between the runs, and can by itself fail a check.", "Perturbation theory here doesn't take r²SCAN with spin, so the electronic permittivity is HSE06's, on the same structure. The field's k-mesh was a little too coarse. So HSE06's response is corrected by half of the change that PBEsol+U shows from that mesh to a converged one, since HSE06's electronic permittivity changed by about that share in our tests. Uncorrected, the mean electronic permittivity is 3.05.", "Of the 6.76 that the ions add to the mean permittivity, 3.84 comes from the vibration at 398 cm⁻¹ (kinetic energy 55% O and 44% Mg) and 2.15 from that at 399 cm⁻¹ (60% O and 40% Mg). The polar vibrations' mean frequency, weighted by what each adds and taken over inverse squares, is 399 cm⁻¹.", "The lowest optical vibration's kinetic energy is 40% Co, 30% Ni, 17% Mg and 13% O, and the highest one's 71% O and 29% Mg.", "The structure's symmetry forbids piezoelectricity.", "For comparison, the crystal was relaxed again and calculated wholly in PBEsol, with a U of 3.32 eV on Co and 6.2 eV on Ni. Its volume there is 0.6% larger. Its gap on the k-mesh is then 2.94 eV. That gives a mean electronic permittivity of 3.38 and a static one of 10.5, with the lowest vibration at 177 cm⁻¹. That relaxation, and any run in PBEsol with phonons or Berry phases, count in this record's times, but not in its values.", "The remaining notes are on the crystal's structure and ground state.", "The magnetic order is undecided, since the lowest states are too close to rank with confidence."]}, "run_times": {"this_property": ["r²SCAN+U finite-difference Γ-point phonons with their ground state (64 atoms, 16 k-points, spin-polarised): 59 min on 16 vCPUs (Intel Xeon).", "r²SCAN+U single point with Berry-phase polarisation, 105 runs (64 atoms, 3×3×3 k-mesh, spin-polarised): 25 s to 4.7 min each on 16 vCPUs, summing to 2.5 h.", "HSE06 single point (64 atoms, 4 k-points, spin-polarised): 6.9 min on 16 vCPUs (AMD EPYC).", "HSE06 DFPT permittivity and Born charges with their ground state (64 atoms, 4 k-points, spin-polarised): 28 min on 32 vCPUs (AMD EPYC).", "PBEsol+U single point, 3 runs (64 atoms, spin-polarised): from 19 s (16 k-points) to 54 s (96 k-points) on 16 vCPUs, summing to 1.8 min.", "PBEsol+U search for the lowest filling of the orbitals (64 atoms, 4 k-points, spin-polarised, light settings): 2.8 min on 16 vCPUs (Intel Xeon).", "PBEsol+U single point with band energies, 4 runs (64 atoms, 96 k-points, spin-polarised): from 47 s (bands at 47 k-points) to 87 s (bands at 53 k-points) on 16 vCPUs, summing to 3.9 min.", "PBEsol+U DFPT permittivity and Born charges with their ground state (64 atoms, 4 k-points, spin-polarised): 4.3 min on 16 vCPUs (Intel Xeon).", "PBEsol+U DFPT permittivity and Born charges with their ground state (64 atoms, 16 k-points, further k-points of its own for the field's response, spin-polarised): 4.4 min on 16 vCPUs (AMD EPYC).", "PBEsol+U relaxation, 2 runs (64 atoms, spin-polarised): 22 s (16 k-points, 6 steps) and 93 s (96 k-points, 2 steps) on 16 vCPUs.", "PBEsol+U DFPT Γ-point phonons, permittivity and Born charges with their ground state (64 atoms, 16 k-points, 96-point k-mesh for the field's response in a reduced basis, spin-polarised): 2.7 h on 32 vCPUs (Intel Xeon).", "Together these used 166 vCPU-hours."]}}